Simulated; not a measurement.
{"film": "amorphous In–Ga oxide (In:Ga = 1:2)", "defect": "one added H", "method": "Plane-wave PAW DFT in VASP 6.6.1, with the potentials In_d, Ga_d_GW, Zn, O and H, at 450 eV, in a periodic amorphous cell of about 72 metal atoms, made self-consistent at the one k-point (¼, ¼, ¼). Each run begins with a rough one in PBEsol, which in a charged cell gives a BRMIX warning, as it starts from neutral atoms. Every run is a single point at a structure that r²SCAN relaxed in our DFT code, in a cell that a learned potential had quenched. A defect's structure is a minimum from a search about one site. It needn't be the lowest there, nor its charge the stable one. The cell has one defect for about 100 O, and a uniform background cancels any charge. Its O are matched to the perfect film's by the least movement, which also names any vacant site, and a distance from the defect is from the nearest of that site and its H. r²SCAN and LAK are meta-GGAs, and HSE06 is a screened hybrid. A shift is a core electron's binding energy, as XPS sees it, less its element's mean in the perfect cell. An initial-state shift has no hole, and is that of the depth of r²SCAN's 1s level, for the metals too. A shift with the hole comes from the cost in total energy of taking an electron from one atom's O 1s, In 3d, Ga 2p or Zn 2p shell and out of the cell, while the valence electrons relax, without spin, and the atoms and the other core electrons are held. That cost less the 1s level's depth is set against its mean over eight O, or two atoms of that metal, drawn at random from the perfect cell, and the difference is added to the initial-state shift. A defect's cell is aligned with the perfect one on the levels of the half of the atoms that lie furthest from the defect. The atoms described are any hydroxyl's O, the nearest metal to any H on metal and, where electrons are trapped, the nearby metal or pair of metals whose spheres gain most s electrons in r²SCAN. Beside an H, those must also match the metals that hold the electrons in our DFT code. If that leaves no O or no metal, the most changed one is added, which is that within 4 Å whose 1s level the defect moves most, up or down. In, Ga and Zn count as bonded to O within 2.65, 2.35 and 2.5 Å, and to H within 2.45, 2.2 and 2.25, and H to O within 1.3.", "film's_making": "The film is modelled by 8 cubic, periodic and stoichiometric cells of 180 atoms, with no surface and no hydrogen of their own. A learned potential cooled each from a melt, at 10 K/ps from 1,900 to 700 K, at no pressure. r²SCAN relaxed the cells to zero pressure, though a cube keeps a shear stress of about 1 GPa, and aged them: it put a vacancy (neutral, and +2) or a proton at each O, or a hydride beside each metal atom, relaxed, undid that and relaxed again, and kept any form that was over 0.04 eV lower with no O–O or metal–metal bond. A wider search can still find lower ones. A sputtered or ALD film isn't made so, and its structure may differ.", "known_errors": "An initial-state shift can have the wrong sign beside a defect: in our first 450 or so defects, r²SCAN's hole added 0.4 to 1.0 eV at a hydroxyl, and took 0.3 to 1.0 eV from a metal with trapped electrons, 0.2 ± 0.1 from a hydride's metal and 0.1 ± 0.2 from an O beside a vacancy. Beside a charged defect that was alone, with no free carriers, the shifts would be roughly 0.2 eV higher for each positive charge and lower for each negative one, which can be 100% of them, and that isn't added. The few drawn atoms leave the zero of the shifts with a hole unsure by about 0.04 eV, or 8% of a shift of 0.5 eV. In five defects' cells, a cutoff of 600 eV or four k-points moved r²SCAN's shifts by at most 0.01 eV, or 2% of their mean size. Between gases, such shifts were within about 5% of those of PySCF with all electrons, though each metal had only two or three gases. No larger cell was tried, and no second code has repeated a film.", "lab_check": "Against hydroxyls' measured O 1s shifts in eight crystalline hydroxides and oxyhydroxides, r²SCAN's were 14% (0.16 eV) off on average, mostly too small, which passes our bar of 25%. LAK's and HSE06's were 12% off. In amorphous InGaZnO₄, ZnGa₂O₄ and ZnAl₂O₄, seven separations of O 1s from a metal's line, less the same in that metal's own oxide, were 92% (0.23 eV) off in r²SCAN, which misses that bar, though the sources themselves scatter by 0.1 to 0.3 eV. The shifts of metal–metal bonds in GaSe and InSe had the right sign and were 33% too small, but are too few for a test. No shift at a vacancy or a hydride was checked.", "series": "XPS shifts: added H atoms in amorphous In–Ga oxide (In:Ga = 1:2)", "cell": {"name": "cell 3, site 88", "atoms_with_no_defect": "In24 Ga48 O108", "side_Å": 12.97, "film's_density_g/cm³": 5.82}, "charge": "+1", "hydrogen_is": "a hydroxyl", "atoms_within_4_Å_of_the_defect_or_described_below,_by_their_numbers_in_this_cell,_xyz_in_Å": "H 180: 0.00 0.00 0.00; O 125: 0.01 0.65 -0.76; O 73: -0.12 -1.13 1.12; In 0: -1.14 -2.13 -0.45; In 11: 2.09 1.26 -0.36; In 5: -1.69 -0.08 2.06; Ga 60: -1.00 2.50 -0.41; Ga 68: 0.23 0.02 -2.72; O 147: 2.72 -0.48 0.42; O 81: -2.04 1.71 0.97; O 89: -1.14 -1.22 -2.42; O 88: -2.81 -1.04 0.56; O 82: 0.81 2.99 0.18; Ga 53: 1.09 -1.88 2.30; O 93: 1.96 0.80 -2.41; O 134: 0.77 -2.89 -1.25; O 162: -2.23 1.84 -1.67; In 17: -3.62 0.70 -0.51; O 137: 1.97 -0.55 3.20; In 10: 3.10 -2.37 -0.41; O 100: 0.55 2.35 3.11", "atoms": [{"line": "O 1s of atom 125", "is": "a hydroxyl's O", "neighbours_(and_how_many_O_each_metal_has)": "Ga at 2.08 Å (5 O), Ga at 2.13 Å (5 O), In at 2.20 Å (6 O); H at 1.000 Å", "from_the_defect_Å": 1.0, "in_the_perfect_film": "Ga at 1.86 Å (4 O), Ga at 1.95 Å (5 O), In at 2.13 Å (6 O)", "moved_from_there_Å": 0.24, "initial-state_shift_in_r²SCAN_eV": 0.5, "of_which_the_change_from_the_perfect_film_eV": 1.0, "shift_with_the_hole_eV": {"r²SCAN": 0.99, "LAK": 1.09, "HSE06": 0.99}}, {"line": "Ga 2p of atom 68", "is": "the most changed metal within 4 Å", "neighbours": "O at 1.81, 1.87, 1.92, 2.08 and 2.08 Å; nearest metal In at 3.06 Å", "from_the_defect_Å": 2.73, "in_the_perfect_film": "O at 1.79, 1.85, 1.86 and 1.93 Å; nearest metal In at 3.03 Å", "moved_from_there_Å": 0.48, "initial-state_shift_in_r²SCAN_eV": 0.07, "of_which_the_change_from_the_perfect_film_eV": 0.33, "shift_with_the_hole_eV": {"r²SCAN": 0.1, "LAK": 0.1, "HSE06": 0.1}}], "other_atoms_within_4_Å": {"columns": "the atom (and its neighbours), its distance from the defect in Å, its initial-state shift in r²SCAN, and the change in that from the perfect film, in eV", "rows": ["O 73 (In2Ga) 1.59 0.19 0.61", "In 0 (6 O) 2.46 0.43 0.10", "In 11 (6 O) 2.46 0.10 0.12", "In 5 (6 O, was 5 O) 2.66 -0.16 -0.04", "Ga 60 (5 O) 2.72 -0.05 0.27", "O 147 (In3) 2.79 -0.72 0.09", "O 81 (In2Ga2) 2.83 -0.26 0.05", "O 89 (InGa2) 2.94 0.33 -0.10", "O 88 (In3Ga) 3.05 0.11 0.09", "O 82 (InGa3) 3.11 0.29 0.23", "Ga 53 (4 O) 3.16 -0.39 0.25", "O 93 (In3Ga) 3.20 -0.07 0.15", "O 134 (In3Ga) 3.24 0.39 0.09", "O 162 (In2Ga) 3.34 -0.74 0.06", "In 17 (7 O) 3.72 0.00 0.02", "O 137 (In2Ga) 3.80 -0.47 0.07", "In 10 (6 O) 3.92 -0.43 0.05", "O 100 (In2Ga) 3.94 -0.48 -0.08"]}, "initial-state_shifts_in_r²SCAN_of_the_cell's_107_O_other_than_a_hydroxyl's": {"mean_change_from_the_perfect_film_of_the_11_within_4_Å_eV": 0.12, "greatest_eV": {"here": 1.19, "at_the_same_sites_in_the_perfect_film": 1.06}, "number_over_+0.8_eV": {"here": 2, "at_the_same_sites_in_the_perfect_film": 1}}, "rough_addition_to_the_shifts_beside_the_defect_if_it_were_alone,_with_no_background_or_free_carriers,_as_a_point_charge_in_the_film's_calculated_static_permittivity_eV": 0.2, "mean_seconds_for_one_hole_on_16_vCPUs,_with_the_last_two_starting_from_r²SCAN's_orbitals": {"the start in PBEsol": 224, "r²SCAN": 408, "LAK": 530, "HSE06": 2891}, "run_times": ["r²SCAN ground state, with core levels and field gradients, in VASP, 2 runs (180 to 181 atoms): 780 to 1,068 s each on 16 vCPUs (AMD EPYC, Intel Xeon).", "single points with a core hole in r²SCAN, then LAK, then HSE06, in VASP, 2 runs (181 atoms): 3,766 to 4,342 s each on 16 vCPUs (AMD EPYC, Intel Xeon).", "LAK ground state, with core levels and field gradients, in VASP (181 atoms): 1,046 s on 16 vCPUs (AMD EPYC).", "HSE06 ground state, with core levels and field gradients, in VASP (181 atoms): 2,295 s on 16 vCPUs (Intel Xeon)."]}